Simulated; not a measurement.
{"material": "amorphous Ta₀.₉La₀.₁O₂.₄ on 4H-SiC", "family": "amorphous insulators on GaN and silicon carbide", "design": {"channel": "4H-SiC", "host": "Ta", "guest": "La", "share": 0.1, "nitrogen": 0}, "what": "one cell of amorphous Ta₀.₉La₀.₁O₂.₄", "formula": "La3Ta27O72", "method": "Quenched from the melt with the learned potential PET-MAD, which also gave the vibrations, and relaxed with its cell in r²SCAN (our DFT code). The gap with vibrations is from one snapshot, so its difference from the gap at rest is noisy. A gap is at Γ. It passes over one filled level for every 20 anions, and up to as many empty ones that are spread over fewer than ten atoms. The optical permittivity is from r²SCAN in VASP.", "check_against_measurements": {"summary": "Barriers for holes were compared with 18 photoemission values from three groups, mostly of simple oxides on GaN. A change of insulator within one group's values was 0.63 eV off, against 1.03 eV for predicting no change, but among the metal oxides alone it was hardly better than predicting no change. Barriers for electrons failed the same check (1.6 eV off, no better than no change), and oxynitrides, the interface's own dipole and the other properties are unchecked.", "properties": {"barrier for holes": {"bar": "missed, with an error in a change of 0.63 eV, where 0.5 was allowed and predicting no change gives 1.03", "least_change_taken_as_resolved": "0.65 eV"}}, "failed": {"barrier for electrons": "an error in a change of 1.63 eV, against a bar of 0.50 and 1.60 for predicting no change"}}, "known_limit": "Against 12 measured cases on GaN and SiC, ten of this method's conduction edges were within about 0.8 eV, as often high as low. MgO's was about 3 eV too low, and that of an oxide of Al and Ti 1.5 eV too high. So a change in the barrier for electrons between insulators was no better than predicting none.", "caveats": ["By our own rule, a cell is partly crystallised if its cations' strongest Bragg peak is over half a perfect crystal's. Glassy ones have 0.15 to 0.4 of it, and some lie between.", "The hybrid's gaps of these glasses can miss those of real films by about 2 eV either way. Silica's is 9.9 eV against a measured 8.9 (Afanas'ev and Stesmans, 2000), and MgO's barriers on GaN are 2.3 eV for holes and 0.1 for electrons, against a measured 1.2 and 2.8 (Supardan and colleagues, 2019)."], "quench_ps": 13.8, "partly_crystallised": false, "density_g_cm3": 6.946, "optical_permittivity_zz": 4.045, "gap_ev": {"r2scan": 4.137, "hse06": 5.232, "dielectric_dependent_pbe0": 5.974, "dielectric_dependent_pbe0_with_vibrations": 5.478}, "cations": {"La": {"anions_around": 7.0, "median_bond_angstrom": 2.552}, "Ta": {"anions_around": 6.037, "median_bond_angstrom": 1.99}}, "largest_force_left_ev_angstrom": 0.098, "structure_from_learned_potential": {"lattice_angstrom": [[11.74, 0.0, 0.0], [0.0, 11.74, 0.0], [0.0, 0.0, 11.74]], "sites_fractional": [["O", 0.9928, 0.2419, 0.7236], ["O", 0.173, 0.3118, 0.4448], ["O", 0.1155, 0.5117, 0.9148], ["O", 0.9598, 0.2213, 0.5129], ["Ta", 0.7088, 0.0712, 0.0625], ["O", 0.3264, 0.0836, 0.995], ["O", 0.1976, 0.3756, 0.7361], ["O", 0.8975, 0.0137, 0.5172], ["O", 0.65, 0.1685, 0.5754], ["Ta", 0.9914, 0.8485, 0.7588], ["La", 0.5878, 0.093, 0.7499], ["Ta", 0.7669, 0.891, 0.5395], ["O", 0.1524, 0.8157, 0.2967], ["O", 0.1931, 0.8518, 0.0505], ["Ta", 0.2624, 0.1679, 0.4776], ["O", 0.8588, 0.8274, 0.3823], ["O", 0.1369, 0.5667, 0.5493], ["Ta", 0.7084, 0.831, 0.8827], ["O", 0.4313, 0.3936, 0.8671], ["O", 0.6734, 0.9807, 0.4231], ["O", 0.7133, 0.4502, 0.1735], ["O", 0.7943, 0.971, 0.1512], ["O", 0.4659, 0.8527, 0.3914], ["O", 0.5336, 0.591, 0.3593], ["Ta", 0.7222, 0.5889, 0.0797], ["O", 0.1305, 0.1247, 0.877], ["Ta", 0.1941, 0.9787, 0.9462], ["Ta", 0.6064, 0.3413, 0.2082], ["O", 0.6514, 0.3052, 0.3596], ["O", 0.5309, 0.1087, 0.3362], ["O", 0.7089, 0.7486, 0.0163], ["O", 0.2419, 0.4772, 0.2925], ["O", 0.2366, 0.7732, 0.5819], ["O", 0.5782, 0.0006, 0.1301], ["Ta", 0.5214, 0.7389, 0.7473], ["Ta", 0.1044, 0.3829, 0.3052], ["O", 0.3951, 0.2216, 0.1319], ["La", 0.0515, 0.8556, 0.4648], ["Ta", 0.5419, 0.9542, 0.284], ["Ta", 0.9654, 0.1221, 0.3681], ["O", 0.0952, 0.0653, 0.4658], ["O", 0.3534, 0.4649, 0.515], ["Ta", 0.8098, 0.8219, 0.2325], ["O", 0.6991, 0.9415, 0.6698], ["O", 0.2674, 0.1473, 0.3143], ["Ta", 0.5164, 0.716, 0.4533], ["Ta", 0.3083, 0.0904, 0.1696], ["Ta", 0.3839, 0.501, 0.3644], ["Ta", 0.508, 0.5142, 0.9708], ["O", 0.8987, 0.8197, 0.6122], ["O", 0.3746, 0.1816, 0.8002], ["O", 0.0351, 0.233, 0.2792], ["O", 0.3001, 0.011, 0.5358], ["O", 0.7045, 0.9908, 0.9151], ["O", 0.8526, 0.134, 0.9955], ["O", 0.9563, 0.8091, 0.1451], ["O", 0.1553, 0.0435, 0.1224], ["O", 0.4368, 0.8677, 0.6645], ["O", 0.6609, 0.7642, 0.5073], ["O", 0.9425, 0.3304, 0.9209], ["O", 0.0009, 0.987, 0.2835], ["O", 0.0022, 0.4528, 0.3902], ["Ta", 0.0085, 0.1042, 0.6218], ["Ta", 0.2717, 0.4746, 0.868], ["O", 0.4819, 0.6296, 0.8507], ["Ta", 0.0907, 0.887, 0.1761], ["O", 0.3378, 0.5444, 0.9938], ["O", 0.6479, 0.8328, 0.2562], ["O", 0.3854, 0.9634, 0.2182], ["O", 0.789, 0.6656, 0.209], ["O", 0.5557, 0.163, 0.9438], ["O", 0.6767, 0.7212, 0.7554], ["O", 0.6745, 0.21, 0.1442], ["O", 0.0725, 0.7247, 0.752], ["O", 0.6677, 0.5188, 0.9376], ["O", 0.2935, 0.575, 0.7397], ["O", 0.9171, 0.0475, 0.75], ["O", 0.7457, 0.2131, 0.7949], ["O", 0.8802, 0.5506, 0.0232], ["O", 0.0595, 0.4154, 0.1444], ["Ta", 0.2215, 0.2239, 0.792], ["Ta", 0.9987, 0.4505, 0.0029], ["O", 0.4654, 0.3934, 0.2785], ["O", 0.2748, 0.9368, 0.8131], ["O", 0.8093, 0.1451, 0.3486], ["O", 0.8609, 0.8128, 0.8481], ["Ta", 0.2845, 0.9084, 0.6517], ["O", 0.52, 0.3659, 0.0538], ["Ta", 0.6628, 0.155, 0.4228], ["Ta", 0.8853, 0.1842, 0.8468], ["O", 0.2507, 0.3132, 0.9358], ["La", 0.054, 0.3903, 0.588], ["O", 0.0967, 0.9485, 0.6534], ["O", 0.1751, 0.1718, 0.6361], ["O", 0.5423, 0.8605, 0.852], ["O", 0.3936, 0.2224, 0.5197], ["Ta", 0.2807, 0.6078, 0.5794], ["O", 0.5553, 0.5943, 0.1033], ["O", 0.0544, 0.924, 0.8931], ["O", 0.469, 0.6622, 0.603], ["Ta", 0.4236, 0.2425, 0.9684], ["O", 0.3439, 0.6572, 0.4242]]}, "structure_after_r2scan": {"lattice_angstrom": [[10.765, 0.18, -0.053], [0.18, 12.128, 0.117], [-0.053, 0.117, 11.822]], "sites_fractional": [["O", 0.9964, 0.2453, 0.7218], ["O", 0.1972, 0.3011, 0.4484], ["O", 0.1178, 0.5194, 0.9132], ["O", 0.953, 0.2248, 0.5048], ["Ta", 0.6662, 0.0614, 0.0527], ["O", 0.3174, 0.1219, 0.0032], ["O", 0.1857, 0.3914, 0.7256], ["O", 0.8924, 0.0224, 0.5114], ["O", 0.681, 0.188, 0.5621], ["Ta", 0.9802, 0.883, 0.7771], ["La", 0.5746, 0.1334, 0.7177], ["Ta", 0.7544, 0.9065, 0.5419], ["O", 0.1528, 0.8112, 0.2979], ["O", 0.1939, 0.8715, 0.0452], ["Ta", 0.2755, 0.1467, 0.4821], ["O", 0.8557, 0.8356, 0.3769], ["O", 0.127, 0.5717, 0.5465], ["Ta", 0.7028, 0.7905, 0.9139], ["O", 0.433, 0.393, 0.8534], ["O", 0.6514, 0.9866, 0.4169], ["O", 0.721, 0.4223, 0.1825], ["O", 0.7094, 0.9532, 0.1773], ["O", 0.4513, 0.8675, 0.3997], ["O", 0.5543, 0.5914, 0.3546], ["Ta", 0.7429, 0.5669, 0.1136], ["O", 0.1018, 0.1502, 0.8886], ["Ta", 0.186, 0.0081, 0.96], ["Ta", 0.5865, 0.3278, 0.1909], ["O", 0.602, 0.2922, 0.3485], ["O", 0.502, 0.0971, 0.2995], ["O", 0.7409, 0.7376, 0.0622], ["O", 0.2304, 0.4905, 0.3013], ["O", 0.2345, 0.7785, 0.5744], ["O", 0.5029, 0.0191, 0.1098], ["Ta", 0.5316, 0.694, 0.7383], ["Ta", 0.1234, 0.3667, 0.3074], ["O", 0.4233, 0.24, 0.1292], ["La", 0.0589, 0.8674, 0.4639], ["Ta", 0.5332, 0.9434, 0.2732], ["Ta", 0.9521, 0.1275, 0.3646], ["O", 0.1084, 0.0717, 0.4676], ["O", 0.3708, 0.4788, 0.5048], ["Ta", 0.8, 0.8016, 0.233], ["O", 0.6624, 0.9692, 0.6519], ["O", 0.2756, 0.1476, 0.3199], ["Ta", 0.5289, 0.7287, 0.4272], ["Ta", 0.3407, 0.0957, 0.1751], ["Ta", 0.3944, 0.5166, 0.3544], ["Ta", 0.5446, 0.5175, 0.9424], ["O", 0.8962, 0.8428, 0.629], ["O", 0.3632, 0.2009, 0.7971], ["O", 0.0262, 0.2326, 0.2771], ["O", 0.3136, 0.0016, 0.5795], ["O", 0.659, 0.9358, 0.9342], ["O", 0.823, 0.0995, 0.9798], ["O", 0.9457, 0.8403, 0.1462], ["O", 0.1651, 0.0537, 0.1307], ["O", 0.4127, 0.8175, 0.7372], ["O", 0.6708, 0.7743, 0.5088], ["O", 0.9441, 0.3162, 0.9388], ["O", 0.0078, 0.9967, 0.2893], ["O", 0.9985, 0.4349, 0.3783], ["Ta", 0.0048, 0.1131, 0.6169], ["Ta", 0.2782, 0.4875, 0.8472], ["O", 0.5612, 0.5447, 0.7784], ["Ta", 0.1003, 0.8998, 0.1824], ["O", 0.3668, 0.5682, 0.9517], ["O", 0.62, 0.7935, 0.2819], ["O", 0.3545, 0.9462, 0.2275], ["O", 0.8113, 0.6471, 0.2423], ["O", 0.5577, 0.1556, 0.9341], ["O", 0.6828, 0.7562, 0.744], ["O", 0.6675, 0.1902, 0.1374], ["O", 0.1284, 0.8046, 0.7715], ["O", 0.723, 0.5368, 0.9511], ["O", 0.3091, 0.5872, 0.7223], ["O", 0.9043, 0.0556, 0.745], ["O", 0.7456, 0.2318, 0.7969], ["O", 0.9199, 0.5167, 0.0757], ["O", 0.1232, 0.3739, 0.1391], ["Ta", 0.1928, 0.2438, 0.7886], ["Ta", 0.0342, 0.4239, 0.0134], ["O", 0.4543, 0.4227, 0.2387], ["O", 0.2772, 0.9784, 0.8289], ["O", 0.7839, 0.1473, 0.3412], ["O", 0.8724, 0.7968, 0.8644], ["Ta", 0.2675, 0.8949, 0.6888], ["O", 0.547, 0.369, 0.0215], ["Ta", 0.6229, 0.1539, 0.4221], ["Ta", 0.8893, 0.1838, 0.8596], ["O", 0.2362, 0.331, 0.9293], ["La", 0.035, 0.3976, 0.5714], ["O", 0.0918, 0.9703, 0.6558], ["O", 0.1842, 0.1805, 0.6326], ["O", 0.548, 0.7085, 0.9085], ["O", 0.4459, 0.1647, 0.5087], ["Ta", 0.2827, 0.6215, 0.5621], ["O", 0.568, 0.5771, 0.0965], ["O", 0.0281, 0.9625, 0.9099], ["O", 0.4797, 0.6722, 0.5798], ["Ta", 0.4222, 0.2562, 0.9599], ["O", 0.3423, 0.6669, 0.4035]]}, "run_times": ["r²SCAN and HSE06 on the channel's crystal in our DFT code (8 atoms): 8 s on 16 vCPUs (Intel Xeon).", "melt, quench and vibrations of the glass with PET-MAD, 6 runs (102 atoms): 1,970 to 2,643 s each on 4 vCPUs (AMD EPYC).", "r²SCAN relaxation of the glass in our DFT code, 6 runs (102 atoms): 142 to 890 s each on 16 vCPUs (AMD EPYC, Intel Xeon).", "levels of the glass in our DFT code, once with HSE06 and twice with dielectric-dependent PBE0, 6 runs (102 atoms): 246 to 553 s each on 16 vCPUs (AMD EPYC).", "melt and quench of the insulator on the channel with PET-MAD, 10 runs (275 atoms): 1,286 to 1,705 s each on 16 vCPUs (AMD EPYC).", "r²SCAN relaxation of the stack in our DFT code, 10 runs (371 atoms): 244 to 424 s each on 16 vCPUs (AMD EPYC, Intel Xeon)."]}